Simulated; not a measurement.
{"formula": "Na2HfSi2O7", "space_group": "P-1", "property": "relaxed structure and formation energy", "method": {"name": "r²SCAN", "program": "dft", "known_error": "On oxides and halides in our tests, it missed measured formation enthalpies by 0.07 eV per atom and volumes by 1% on average. Its competing phases and elements may have used any of our builds. Put on one zero, their energies agreed within 0.13 meV per atom in nine of ten, but about one magnetic run in fifty ended in another state."}, "notes": ["A learned potential took the relaxation's first steps, and DFT finished it. No distortion of lower symmetry was looked for, except any that an order of spins or orbitals brings, so the crystal may be unstable against one.", "The values with spin–orbit coupling rest on a further run, with no atom moved. All the others leave it out.", "The hull is built from a list of measured and predicted phases of these elements, in the same method. Most of those were relaxed by a learned potential and then loosely by DFT, which in a few left the potential's cell as it was.", "In our tests the cohesive energies of 22 transition metals missed by 0.4 eV per atom on average, and a compound carries its elements' errors in proportion.", "A label such as Na1 counts that element's sites, in the structure's order.", "The formation energy is relative to bcc Na, hcp Hf, diamond Si and O₂ molecules.", "Our list of phases has no other structure of this formula, so none was compared.", "The gap in r²SCAN is typically 20 to 30% too narrow, by our tests."], "structure": {"cell": {"a": 5.43, "b": 6.558, "c": 8.839, "alpha": 70.98, "beta": 87.72, "gamma": 86.04}, "sites": [["Na", "2i", 0.2399, 0.3875, 0.1057], ["Na", "2i", 0.2604, 0.1539, 0.5072], ["Hf", "2i", 0.2783, 0.7925, 0.2725], ["Si", "2i", 0.1867, 0.5606, 0.6643], ["Si", "2i", 0.2737, 0.8516, 0.8549], ["O", "2i", 0.0363, 0.0092, 0.7863], ["O", "2i", 0.0978, 0.5062, 0.326], ["O", "2i", 0.2196, 0.6139, 0.8348], ["O", "2i", 0.2167, 0.7804, 0.5138], ["O", "2i", 0.3218, 0.7849, 0.0438], ["O", "2i", 0.3879, 0.3713, 0.6627], ["O", "2i", 0.4738, 0.0701, 0.2463]], "relaxed_in": "r²SCAN", "before_relaxation": {"source": "a calculated one from the Materials Cloud three-dimensional crystals database, as copied in the data set Massive Atomic Diversity", "space_group": "P-1", "cell": {"a": 5.451, "b": 6.565, "c": 8.873, "alpha": 70.74, "beta": 88.28, "gamma": 86.61}, "sites": [["Na", "2i", 0.2371, 0.3913, 0.1099], ["Na", "2i", 0.2606, 0.1565, 0.508], ["Hf", "2i", 0.2738, 0.7937, 0.2732], ["Si", "2i", 0.1933, 0.5599, 0.6644], ["Si", "2i", 0.273, 0.8532, 0.855], ["O", "2i", 0.0394, 0.0117, 0.7771], ["O", "2i", 0.0919, 0.5083, 0.3291], ["O", "2i", 0.2221, 0.6122, 0.8364], ["O", "2i", 0.2274, 0.7812, 0.5136], ["O", "2i", 0.305, 0.79, 0.0457], ["O", "2i", 0.3961, 0.3707, 0.6663], ["O", "2i", 0.4691, 0.0711, 0.2402]]}}, "values": {"formation_energy_eV_per_atom": -3.029, "energy_above_hull_meV_per_atom": 0, "cohesive_energy_eV_per_atom": 6.17, "band_gap_eV": 5.4, "gap_is_direct": true, "least_direct_gap_eV": 5.4, "density_g_per_cm3": 4.39, "volume_Å3_per_atom": 12.37, "magnetic_order": "none", "formation_energy_with_spin_orbit_eV_per_atom": -3.028, "band_gap_with_spin_orbit_eV": 5.4, "least_direct_gap_with_spin_orbit_eV": 5.4, "dimensions_of_bonding": 3, "is_polar": false, "nearest_neighbours_Å": {"Si–O": 1.6, "Hf–O": 2.04, "Na–O": 2.36}, "neighbours": {"Na1": "8 O (5 at 2.36 to 2.55 and 3 at 2.96 to 3.01 Å) and 1 Si at 2.95 Å", "Na2": "8 O at 2.43 to 2.89 Å", "Hf": "6 O at 2.04 to 2.12 Å [HfO₆ octahedron, angles 85 to 98°]", "Si1 and Si2": "4 O at 1.60 to 1.67 Å [SiO₄ tetrahedron, angles 102 to 117°]", "O1 and O5": "1 Si at 1.60 to 1.61 Å, 1 Hf at 2.04 to 2.05 Å (Si–O–Hf 158 to 173°) and 2 Na (1 at 2.55 to 2.62 and 1 at 2.96 to 3.01 Å)", "O2": "1 Si at 1.63 Å, 1 Hf at 2.08 Å (Si–O–Hf 136°) and 2 Na at 2.40 and 2.47 Å", "O3": "2 Si at 1.67 Å (127° apart) and 3 Na (1 at 2.37, 1 at 2.53 and 1 at 3.00 Å)", "O4 and O7": "1 Si at 1.62 to 1.63 Å, 1 Hf at 2.11 to 2.12 Å and 3 Na at 2.36 to 2.89 Å", "O6": "1 Si at 1.60 Å, 1 Hf at 2.04 Å (Si–O–Hf 151°) and 1 Na at 2.43 Å"}, "shortest_distances_of_other_pairs_Å": {"Si–Si": 3.0, "Na–Na": 3.21, "Hf–Si": 3.33, "Na–Hf": 3.34}, "lowest_mixture_of_other_formulas": [{"formula": "Na4Hf2Si3O12", "space_group": "R-3c", "share_of_atoms": 0.7, "formation_energy_eV_per_atom": -3.012, "structure_is_from": "the Materials Project"}, {"formula": "Na2HfSi4O11", "space_group": "C2/c", "share_of_atoms": 0.3, "formation_energy_eV_per_atom": -3.03, "structure_is_by_analogy": true}], "energy_above_that_mixture_meV_per_atom": -11}, "measured": ["Measured: volume 12.39 Å³/atom (293 K, diffraction)."], "notes_on_the_results": {"notes": ["Through its 8 O, Na1 shares faces with 1 Na and 1 Si, edges with 2 Na, 2 Hf and 3 Si, and corners with 4 Na, 1 Hf and 2 Si. Through its 8 O, Na2 shares faces with 1 Na and 1 Hf, edges with 2 Na, 2 Hf and 2 Si, and corners with 4 Na, 1 Hf and 4 Si. Through its 6 O, Hf shares a face with 1 Na, edges with 4 Na, and corners with 2 Na and 6 Si. Through its 4 O, Si1 shares edges with 2 Na, and corners with 5 Na, 3 Hf and 1 Si (Si–O–Si 127°). Through its 4 O, Si2 shares a face with 1 Na, edges with 3 Na, and corners with 1 Na, 3 Hf and 1 Si (Si–O–Si 127°).", "The relaxed crystal is itself among the listed phases, and the Materials Project or the COD lists a sample in its space group.", "No moments survive from a start with parallel spins.", "The band gap is direct, at Γ."]}, "run_times": {"relaxation_and_ground_state": ["The learned potential PET-MAD, first guess at the structure, which DFT may not use (24 atoms): 16 s on 4 vCPUs (AMD EPYC).", "r²SCAN single point, 2 runs (24 atoms): 12 s (45 k-points, spin-polarised) and 16 s (144 k-points) on 16 vCPUs (AMD EPYC).", "r²SCAN single point (24 atoms, 24 k-points): 15 s on 4 vCPUs (AMD EPYC).", "r²SCAN relaxation (24 atoms, 45 k-points, 7 steps): 15 s on 16 vCPUs (AMD EPYC).", "r²SCAN single point with band energies, 2 runs (24 atoms, 45 k-points): 7 s (bands at 7 k-points) and 15 s (bands at 100 k-points) on 16 vCPUs (AMD EPYC).", "r²SCAN+SOC single point with band energies (24 atoms, 24 k-points, bands at 12 k-points): 22 s on 16 vCPUs (AMD EPYC).", "Together these used 25 vCPU-minutes."]}}